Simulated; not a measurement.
{"formula": "U2Pu3NbN6", "space_group": "C2/m", "property": "band gap", "method": {"name": "HSE06, without phonons or spin–orbit coupling", "program": "dft", "known_error": "In our tests HSE06 left no gap in two magnets that are measured to have one of about 1 eV or more."}, "notes": ["The calculation keeps the crystal's symmetry, so it could miss a gap that needs orbitals or charges to order, or atoms to pair.", "Spin–orbit coupling, which is left out, can open a gap in a partly filled 4d or 5d shell.", "The remaining notes are on the crystal's structure and ground state.", "A partly filled 5f shell has several states in r²SCAN, and a calculation can end in one that is up to 0.1 eV per atom above the lowest, with another gap and another ranking of the magnetic orders. In our tests, r²SCAN's volumes for metals with moments on uranium, plutonium or americium ran from 6% too small to 15% too large. In our tests against measurement, r²SCAN bound U₂N₃ too strongly, by 0.12 to 0.15 eV per atom, though it had UN's formation energy right.", "The ground state's moments on uranium and plutonium are the spins alone, without the orbital moments that spin–orbit coupling brings. The real moments on uranium and plutonium, and their order, may be quite different, and in many such metals they vanish.", "r²SCAN can give a metal moments that are too large, or that the real one lacks, and can choose the wrong order."], "caution": "Some of these results are doubtful; see the notes after them.", "values": {"band_gap_eV": 0.0}, "structure": {"cell": {"a": 5.857, "b": 10.147, "c": 6.034, "beta": 108.82}, "sites": [["U", "4g", 0, 0.1666, 0], ["Pu", "2c", 0, 0, 0.5], ["Pu", "4h", 0, 0.3356, 0.5], ["Nb", "2b", 0, 0.5, 0], ["N", "4i", 0.2475, 0, 0.2175], ["N", "8j", 0.2343, 0.3374, 0.2161]], "relaxed_in": "r²SCAN", "starting_structure": "a calculated one from the Alexandria database"}, "ground_state": {"method": "r²SCAN", "program": "dft", "energy_above_hull_meV_per_atom": 0, "band_gap_eV": 0.0, "band_gap_with_spin_orbit_eV": 0.0, "magnetic_order": "ferrimagnetic"}, "notes_on_the_results": {"notes": ["The valence and conduction bands overlap, by at least 0.69 eV.", "It isn't counted as a half-metal in HSE06: the minority spin has a gap of 0.20 eV, but the Fermi level lies at or beyond its upper edge.", "HSE06's state is the lower of two that were found with the d or f orbitals filled differently, by 12 meV per atom.", "The remaining notes are on the crystal's structure and ground state.", "DFT can miss strong correlation in the 5f bands of uranium and plutonium, so the real states at the Fermi level may be quite different.", "Spin–orbit coupling takes the ground state's density of states at the Fermi level from 0.29 to 0.43 per eV per atom."]}, "run_times": {"this_property": ["HSE06 single point with band energies, 2 runs (12 atoms, 100 k-points, bands at 11 k-points, spin-polarised): 12 to 19 min each on 16 vCPUs.", "PBEsol+U single point, 5 runs (12 atoms, 20 k-points, spin-polarised): 38 s to 3.6 min each on 4 vCPUs (Intel Xeon), summing to 7.2 min.", "PBEsol+U search for the lowest filling of the orbitals (12 atoms, 20 k-points, spin-polarised, light settings): 11 min on 4 vCPUs (Intel Xeon).", "HSE06 single point with band energies, with its SCF unconverged, 4 runs (12 atoms, 100 k-points, bands at 11 k-points, spin-polarised): 3.7 to 7.7 min each on 16 vCPUs, summing to 22 min.", "Together these used 16 vCPU-hours."]}}